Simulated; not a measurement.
{"formula": "LiTa3O8", "space_group": "P2_1/c", "property": "surface energy and band edges", "of": {"face": "(1 0 1)", "termination": "8 O, with LiTa3 at 0.32 Å beneath it as cut"}, "method": {"name": "r²SCAN on a slab, with HSE06 for the band edges that are marked so", "program": "dft", "known_error": "In our tests on ten faces, ionisation energies were on average 0.4 eV off in HSE06 and 0.8 in r²SCAN, and up to 1.1 and 1.7 too low (MgO), and seven faces' affinities 0.3 and 0.4 eV off on average, and up to 0.9 and 1.2; the surface energy is untested."}, "notes": ["The band edges are the crystal's own, and leave out the face's states in the gap.", "The cut breaks 12.6 Ta–O (2.00 to 2.29 Å) and 4.2 Li–O (2.34 to 2.36 Å) bonds per nm², for the two new faces together.", "The slab is bare and stoichiometric. A learned potential (PET-OMat) chose its cut and starting positions, from which r²SCAN relaxed it, with its middle held. A reconstruction may have been missed.", "The values leave out spin–orbit coupling.", "The remaining notes are on the crystal's structure and ground state.", "In a wide-gap oxide of Ti, V, Nb, Ta, Mo or W, the gap in r²SCAN is typically 0 to 15% below the measured edge of absorption, by our tests."], "caution": "Some of these results are doubtful; see the notes after them.", "structure": {"cell": {"a": 7.463, "b": 5.045, "c": 15.269, "beta": 107.26}, "sites": [["Li", "4e", 0.237, 0.2438, 0.0786], ["Ta", "4e", 0.0105, 0.7405, 0.1627], ["Ta", "4e", 0.2517, 0.7431, 0.4225], ["Ta", "4e", 0.498, 0.7387, 0.1666], ["O", "4e", 0.0005, 0.0634, 0.0983], ["O", "4e", 0.0854, 0.5882, 0.7844], ["O", "4e", 0.1477, 0.0652, 0.4513], ["O", "4e", 0.2345, 0.6003, 0.1545], ["O", "4e", 0.2769, 0.085, 0.8455], ["O", "4e", 0.3544, 0.6059, 0.5392], ["O", "4e", 0.4182, 0.0669, 0.2182], ["O", "4e", 0.4605, 0.5785, 0.8985]], "relaxed_in": "r²SCAN", "starting_structure": "a calculated one from the Materials Cloud three-dimensional crystals database, as copied in the data set Massive Atomic Diversity", "slab": {"atoms": 144, "thickness_A": 17.3, "surface_cell": {"a": 5.04, "b": 18.88, "gamma": 90.0}}}, "values": {"surface_energy_J_per_m2": 1.2, "ionisation_energy_eV": 9.14, "electron_affinity_eV": 4.96, "ionisation_energy_hse06_eV": 9.95, "electron_affinity_hse06_eV": 4.7, "gap_at_face_eV": 3.05, "filled_surface_states_above_valence_top_eV": 0.83, "empty_surface_states_below_conduction_bottom_eV": 0.29, "tensile_surface_stress_averaged_over_directions_N_per_m": -0.8, "outer_atoms_move_out_from_slab_middle_A": {"O": {"least": -0.11, "greatest": 0.76}}}, "ground_state": {"method": "r²SCAN", "program": "dft", "energy_above_hull_meV_per_atom": 0, "magnetic_order": "none"}, "notes_on_the_results": {"notes": ["Relaxing moves O atoms by up to 1.5 Å, so the values are of a face that has rearranged, and may no longer end as it was cut."]}, "run_times": {"this_property": ["The learned potential PET-OMat, first guess at the structure, which DFT may not use (48 atoms): 11 s on 4 vCPUs (Intel Xeon).", "The learned potential PET-OMat, screening and relaxations of candidate slabs, 4 runs: from 3.4 min (at most 128 atoms, 1 face) to 27 min (at most 200 atoms, 10 faces) on 16 vCPUs, summing to 42 min.", "r²SCAN relaxation in a fixed cell, 8 runs (cell with vacuum): from 29 s (48 atoms, 12 k-points, 9 steps) to 3.5 min (144 atoms, 8 k-points, 9 steps) on 16 vCPUs (AMD EPYC), summing to 14 min.", "r²SCAN single point, 15 runs: from 11 s (48 atoms, 6 k-points, cell with vacuum) to 1.7 min (144 atoms, 8 k-points, cell with vacuum) on 16 vCPUs (AMD EPYC), summing to 9.9 min.", "r²SCAN single point with band energies, 4 runs (cell with vacuum): from 87 s (96 atoms, 12 k-points, bands at 29 k-points) to 3.4 min (144 atoms, 8 k-points, bands at 22 k-points) on 16 vCPUs (AMD EPYC), summing to 10 min.", "r²SCAN single point with band energies, 2 runs (48 atoms, 12 k-points, bands at 1 k-point): 25 s each on 4 vCPUs (AMD EPYC).", "HSE06 single point with band energies (48 atoms, 12 k-points, bands at 3 k-points): 75 s on 16 vCPUs (AMD EPYC).", "HSE06 single point (48 atoms, 6 k-points, cell with vacuum): 6.5 min on 16 vCPUs (AMD EPYC).", "HSE06 single point, 3 runs (96 atoms, 3 k-points, cell with vacuum): 17 to 20 min each on 32 vCPUs (AMD EPYC), summing to 55 min.", "Together these used 52 vCPU-hours.", "These runs were for 4 cuts of its faces together."]}}